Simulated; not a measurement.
{"material": "amorphous Si₇₇Ca₂₃ oxynitride with 52% N", "nominal_atomic_percent": {"Ca": 9.56, "N": 30.38, "O": 28.04, "Si": 32.02}, "how_its_cells_were_made": "The learned potential PET-MAD-S 1.6 cooled 6 melts of about 99 atoms (starting temperature 3600 to 4200 K) at 80 to 92 K/ps, with its pressure corrected to DFT's, to 45% of their starting temperature, and then to 300 K in a few ps. VASP, in r²SCAN+rVV10 without spin, then relaxed each glass's atoms and volume at 0 K. Springs kept the hot anions from pairing. So fast a quench leaves more disorder than a real glass has, and the composition may really crystallise or unmix.", "cells": 6, "density": {"method": "The volume that VASP's r²SCAN+rVV10 gave after the learned potential's quench.", "known_error": "It was 4% from the measured density (root mean square) in 45 oxide glasses and dense films.", "g_per_cm3": 2.82}, "thermal_conductivity": {"method": "Calculated by the harmonic theory of Allen and Feldman, in r²SCAN+rVV10 without spin, by our plane-wave PAW DFT code. That relaxed each cell's atoms again at its volume, to 0.003 eV/Å, and found its force constants by perturbation theory, at 500 eV and Γ. They were interpolated to 4×4×4 wavevectors, with the long-ranged forces of the Born charges. A mode's diffusivity sums its couplings to the others by the heat flux, and we gave that sum's delta function a Gaussian's standard deviation of 1.5 to 1.6 meV, which is four spacings of the lower half of the modes. The modes have Bose–Einstein statistics, and the structure is frozen at every temperature. Anharmonicity, the long free paths of sound waves, any electrons' heat and a film's interfaces are left out.", "known_error": "It usually reads low, and it failed its check on films. For about 55 bulk oxide glasses at room temperature, it gave a median 0.8 of the measured value, and 0.65 to 1.1 for eight in ten. About a quarter of those were measured as diffusivities, which we multiplied by our own heat capacities. For 19 oxide and nitride films the median was 0.8 too, but that range was 0.5 to 1.6, and it predicted the changes between one laboratory's films no better than assuming none. In–Zn and In–Ga–Zn oxides read 0.45 to 0.75, and no oxide of Hf or Zr could be checked. Other temperatures are nearly unchecked, and the cold values can be much lower still, as Si₃N₄'s was at 100 K.", "numerical_tests": "In tests on three to fourteen oxide cells each, other k-points, a higher cutoff or HSE06 moved the value at 300 K by under 2%. Twice the atoms moved Al₂O₃'s by 2%, and SiO₂'s by −1 ± 8%. VASP's force constants, with our own sum, agreed within 3% in two cells.", "at_300_k_w_per_m_k": 0.981, "its_standard_error_over_the_cells": 0.009, "by_cell_at_300_k_w_per_m_k": {"1": 0.966, "2": 0.944, "3": 0.981, "4": 0.995, "5": 1.0, "6": 0.998}, "thermal_diffusivity_at_300_k_mm2_per_s": 0.493, "by_temperature_w_per_m_k": {"100 K": 0.431, "150 K": 0.64, "200 K": 0.791, "250 K": 0.9, "300 K": 0.981, "400 K": 1.09, "500 K": 1.16, "600 K": 1.2}}, "minimum_thermal_conductivity": {"method": "Cahill and Pohl's formula, for comparison, with the speeds of sound from Voigt's averages of VASP's r²SCAN+rVV10 elastic constants. For those a learned potential proposed how the ions follow a strain.", "known_error": "For about 75 oxides and nitrides, the value at 300 K was a median 1.0 times the measured one, and 0.7 to 1.6 for eight in ten. Such cells' Young's moduli average about a fifth under the measured ones, so the speeds are probably a tenth low.", "longitudinal_and_transverse_speeds_km_per_s": [7.37, 4.21], "at_300_k_w_per_m_k": 1.3, "at_high_temperature_w_per_m_k": 1.6}, "thermodynamics": {"method": "Our harmonic sums over the same r²SCAN+rVV10 modes of our DFT code, at constant volume.", "known_error": "They weren't checked against measurements. They leave out anharmonicity, expansion, the glass transition and the configurational entropy.", "heat_capacity_j_per_g_k": {"100 K": 0.231, "150 K": 0.381, "200 K": 0.508, "250 K": 0.616, "300 K": 0.705, "400 K": 0.838, "500 K": 0.925, "600 K": 0.983}, "vibrational_entropy_at_300_k_j_per_k_and_mole_of_atoms": 13.5, "zero_point_energy_mev_per_atom": 99.4}, "vibrations": {"method": "Our sums over the same harmonic r²SCAN+rVV10 modes and Allen–Feldman diffusivities of our DFT code, with the cells pooled. A participation ratio is 1 where all atoms share a mode's energy equally.", "known_error": "They weren't checked against measurements. In four cells of various glasses, VASP's wavenumbers agreed within about 5 cm⁻¹ (root mean square). So small a cell describes the lowest band poorly, and overstates a localised mode's participation ratio.", "columns": ["per cent of the modes", "their mean diffusivity in mm²/s", "per cent of the conductivity at 300 K", "their mean participation ratio at Γ", "per cent of the infrared intensity at Γ, by the Born charges of every cell"], "by_wavenumber_per_cm": {"0 to 100": [3.7, 0.979, 12.0, 0.18, 0.5], "100 to 200": [12.1, 0.656, 25.2, 0.33, 2.0], "200 to 300": [13.5, 0.572, 22.8, 0.43, 3.3], "300 to 400": [13.1, 0.495, 17.2, 0.48, 4.4], "400 to 500": [11.7, 0.413, 11.2, 0.45, 7.6], "500 to 600": [7.3, 0.293, 4.2, 0.39, 5.1], "600 to 700": [6.4, 0.24, 2.4, 0.3, 5.1], "700 to 800": [7.1, 0.186, 1.7, 0.27, 11.0], "800 to 900": [7.4, 0.178, 1.3, 0.21, 18.7], "900 to 1000": [7.3, 0.207, 1.1, 0.18, 21.0], "1000 to 1100": [6.1, 0.244, 0.8, 0.16, 13.9], "1100 to 1200": [3.3, 0.171, 0.2, 0.08, 5.1], "1200 to 1300": [1.0, 0.112, 0.0, 0.04, 2.1], "1300 to 1400": [0.1, 0.025, 0.0, 0.02, 0.3]}}, "dielectric_response": {"method": "Perturbation theory in r²SCAN+rVV10 by our DFT code, on a shifted 2×2×2 mesh, with the ions' part from the harmonic modes at Γ. One soft mode can dominate that part in a cell, so these are medians over every cell.", "known_error": "These weren't themselves checked against measurements. In 356 oxide cells both constants were a median 2% above those of a method in VASP, whose static constant erred by about 25% against measured oxides. That one was 1.6 to 1.8 times too high for five of nine films with much La or Zr, and only 0.4 to 0.6 of the four highest measured constants, those of Nb₂O₅, SrTa₂O₆, LaLuO₃ and a bismuth borate.", "electronic_dielectric_constant": 3.27, "static_dielectric_constant": 8.96, "mean_born_charges_e": {"Ca": 2.44, "N": -2.25, "O": -1.92, "Si": 3.1}}, "run_times": ["r²SCAN+rVV10 relaxation, perturbation theory with a field and Allen–Feldman sums in our DFT code, 6 runs (98 to 99 atoms): 336 to 432 s each on 16 vCPUs (AMD EPYC)."]}